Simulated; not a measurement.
{"formula": "Na6CdBr2Cl6", "space_group": "Fm-3m", "property": "electric field gradients and quadrupole couplings", "method": {"name": "r²SCAN+rVV10", "program": "dft", "known_error": "In our tests on 74 crystals, 83 quadrupole couplings of various elements lay typically 10% from the measured ones, and within 25% four times in five, though small ones can be far off."}, "notes": ["The gradients are for atoms at rest. Vzz is the tensor's principal value of largest size. A coupling is the size of eQVzz/h, for the isotope's tabulated quadrupole moment Q (Stone, IAEA, INDC(NDS)-0833, 2021).", "The remaining notes are on the crystal's structure and ground state.", "The gap of a halide in r²SCAN+rVV10 is typically 25 to 35% too narrow, by our tests."], "caution": "Some of these results are doubtful; see the notes after them.", "structure": {"cell": {"a": 11.334}, "sites": [["Na", "24d", 0, 0.25, 0.25], ["Cd", "4a", 0, 0, 0], ["Br", "8c", 0.25, 0.25, 0.25], ["Cl", "24e", 0.234, 0, 0]], "relaxed_in": "r²SCAN+rVV10", "starting_structure": "a calculated one, made by putting other elements into a structure from the Materials Project or the Crystallography Open Database and relaxing it with the learned potential PET-OMat"}, "values": {"sites": {"Na": {"Vzz_1e21_V_per_m2": 0.26, "asymmetry": 0.8, "isotope": "23Na", "quadrupole_coupling_size_MHz": 0.645, "highest_NQR_line_MHz": 0.355}, "Cd": {"Vzz_1e21_V_per_m2": 0.0}, "Br": {"Vzz_1e21_V_per_m2": 0.0}, "Cl": {"Vzz_1e21_V_per_m2": 4.05, "asymmetry": 0.0, "Vzz_axis": "along ⟨100⟩ (towards a neighbouring Cd)", "isotope": "35Cl", "quadrupole_coupling_size_MHz": 8.0, "highest_NQR_line_MHz": 4.0}}}, "ground_state": {"method": "r²SCAN+rVV10", "program": "dft", "energy_above_hull_meV_per_atom": 24, "magnetic_order": "none"}, "notes_on_the_results": {"notes": ["Among the atoms of Cl, Vzz lies along 3 different directions.", "By Löwdin's projections, Cl's p orbital along the axis of Vzz holds 1.88 electrons, and the two across it 1.93 each on average. These counts move charge from anions to cations, so they compare only between sites with like neighbours, and to about 0.03 electron. In our tests an imbalance of under 0.2 electron followed the gradient poorly.", "Where the asymmetry is near 1, Vzz's sign and axis say little."]}, "run_times": {"this_property": ["r²SCAN+rVV10 single point with electric field gradients (15 atoms, 5×5×5 k-mesh): 8 s on 4 vCPUs (AMD EPYC).", "r²SCAN+rVV10 single point (15 atoms, 5×5×5 k-mesh): 12 s on 4 vCPUs (AMD EPYC).", "Together these used 80 vCPU-seconds."]}}